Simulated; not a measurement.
{"formula": "LiRu2B2", "space_group": "P4/mbm", "property": "optical response and colour of a metal", "method": {"name": "r²SCAN", "program": "dft", "known_error": "In our tests on 21 metals, its reflectance near 633 nm missed the measured one by 4 percentage points in the median, but by 19 to 28 in copper, TiN and AuAl₂, and in an earlier test by 38 in VN."}, "notes": ["The spectrum is that of independent particles, without local fields or spin–orbit coupling. The free electrons' damping isn't calculated, but taken as 0.1 eV. The transitions between bands are smeared by 0.1 eV, and their lifetimes, which would smooth peaks and dips, are left out.", "A reflectance is a flat surface's at normal incidence, and the colour is that of its mirror reflection in daylight. They and ε are means over polarisations. The film is free-standing and has that mean ε, and the sunlight is AM1.5G. The sphere is far smaller than the wavelength, and a value for a range is a mean over photon energy.", "The lowest plasmon is taken as the first energy at which ε₁ rises through zero with an ε₂ under 2, or under 5 if that zero is sharp."], "structure": {"cell": {"a": 5.774, "c": 2.87}, "sites": [["Li", "2a", 0, 0, 0], ["Ru", "4h", 0.1708, 0.6708, 0.5], ["B", "4g", 0.3816, 0.8816, 0]], "relaxed_in": "r²SCAN", "starting_structure": "a calculated one from the Open Quantum Materials Database"}, "values": {"unscreened_plasma_energy_of_free_electrons_eV": 3.67, "least_unscreened_plasma_energy_over_polarisations_eV": 3.56, "polarisation_of_plasmon_and_onset": "none, as they are those of the mean ε", "lowest_plasmon_eV": null, "interband_onset_eV": null, "reflectance_percent": {"450 nm": 49, "550 nm": 54, "633 nm": 54, "650 nm": 54}, "permittivity_at_633_nm": {"ε1": 7.8, "ε2": 23}, "interband_ε2": {"0.5 eV": 25, "0.75 eV": 29, "1 eV": 20, "1.25 eV": 15, "1.5 eV": 22, "2 eV": 23, "3 eV": 16, "5 eV": 9.8}, "colour_CIELAB": {"L*": 78, "a*": -1, "b*": 5, "C*": 5}, "sunlight_absorbed_by_an_opaque_piece_percent": 48, "daylight_through_a_10_nm_film_percent": 23, "width_of_hyperbolic_range_eV": 0.0, "absorption_of_a_small_sphere_in_water_um2_per_um3": {"400 to 700 nm": 13, "700 to 1350 nm": 4.0}, "mean_interband_ε2_from_800_to_2500_nm": 22}, "ground_state": {"method": "r²SCAN", "program": "dft", "energy_above_hull_meV_per_atom": 0, "magnetic_order": "none"}, "notes_on_the_results": {"notes": ["The free electrons' plasma energy is 3.67 eV (3.7 across c and 3.6 along c). The mean ε₁ first rises through zero at 0.73 eV, but with an ε₂ of 33 that is too damped to count as a plasmon. The mean ε has no plasmon up to 24 eV.", "Up to 8 eV, the mean ε₂ of the transitions between bands has local peaks of 31 at 0.7 eV, 25 at 1.7 eV and 12 at 7.4 eV. It is already over 1 at 0.3 eV, the lowest energy that is looked at, so no onset is given.", "At 633 nm, by axis, ε is 0.49 + 27i across c and 22 + 15i along c. Depending on the polarisation, it reflects 58% across c and 48% along c, a contrast of 10 points.", "The absorption of a small sphere of it in water has no strong, clear peak between 0.5 and 5 eV, but rises to 50 μm² per μm³ by 5 eV. The sphere's plasmon needs ε₁ near −3.5 and a small ε₂.", "From 5.45 eV to 6.37 eV, ε₁ is negative for one polarisation and positive for another, and that is the widest of several such stretches. But to count as hyperbolic it has to be larger in size than ε₂ in both, and no such range is 0.05 eV wide. Within that stretch it comes nearest at 6.00 eV, where ε is 1.9 + 5.6i across c and −2.2 + 7.5i along c."]}, "run_times": {"this_property": ["r²SCAN single point with independent-particle optics (10 atoms, 648 k-points, 324-point k-mesh for the optics, 98 bands, k·p interpolation between the k-points): 1.8 min on 4 vCPUs (Intel Xeon)."]}}